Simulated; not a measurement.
{"formula": "MgCd2Se3", "space_group": "Imm2", "property": "Bader charges", "method": {"name": "r²SCAN+rVV10, with Bader's analysis of the density", "program": "our DFT code", "known_error": "In our tests on over 100 crystals, our DFT code's and VASP's mean charges of an element differed by 0.01 e in the median, and by about 0.3 e at most, in perchlorates, where our DFT code's match a calculation with all the electrons."}, "notes": ["Sites are numbered by element in the order of the structure's list, and are given only where an element's atoms differ by 0.05 e or more.", "A Bader charge is not an oxidation state: in a salt it's usually smaller, and in an alloy it also counts how the atoms share the space.", "Our own script averages the atoms' charges, and gives any maximum of the density on a bond between two like atoms of a non-metal or metalloid to those atoms.", "The remaining notes are on the crystal's structure and ground state.", "The gap in r²SCAN+rVV10 is typically 20 to 30% too narrow, by our tests."], "structure": {"cell": {"a": 4.277, "b": 12.811, "c": 6.036}, "sites": [["Mg", "2a", 0, 0, 0], ["Cd", "4d", 0, 0.3343, 0.0033], ["Se", "2b", 0, 0.5, 0.2653], ["Se", "4d", 0, 0.1627, 0.2462]], "relaxed_in": "r²SCAN+rVV10", "starting_structure": "a calculated one from the Alexandria database"}, "values": {"mean_charges_e": {"Mg": 1.65, "Cd": 0.81, "Se": -1.09}, "charges_of_unlike_sites_e": {"Se1": -1.23, "Se2": -1.02}, "mean_basin_volumes_Å3": {"Mg": 6.8, "Cd": 22.0, "Se": 38.1}}, "ground_state": {"method": "r²SCAN+rVV10", "program": "our DFT code", "energy_above_hull_meV_per_atom": 9, "magnetic_order": "none"}, "run_times": {"this_property": ["Our DFT code, r²SCAN+rVV10 single point with Bader charges (6 atoms, 240 k-points): 21 s on 4 vCPUs (Intel Xeon)."]}}